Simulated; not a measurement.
{"formula": "V2AlB6", "space_group": "P6/mmm", "property": "plasma frequency and Fermi velocity", "method": {"name": "r²SCAN", "program": "The DFT code and BoltzTraP2 26.3.1", "known_error": "In our tests on 28 metals, its plasma frequencies missed the measured ones by 13% in the median and were mostly too high, most of all in the magnets Fe and FeSn, at 1.7 and 2.6 times the measured."}, "notes": ["BoltzTraP2 interpolated the bands from 296 irreducible k-points. The sums over the Fermi surface are at 300 K, without spin–orbit coupling. The plasma frequency is Drude's, unscreened. All electrons are taken to have one mean free path λ, which isn't calculated. Correlations that make electrons heavier are left out.", "These are the figures of the magnetic order that is given, and can change much with that order."], "caution": "The crystal's structure or ground state is in some doubt; see the notes after the results.", "values": {"plasma_frequency_eV": 3.45, "rms_fermi_velocity_1e5_m_per_s": 3.95, "resistivity_times_mean_free_path_1e-16_ohm_m2": 17.5, "lowest_plasma_frequency_eV": 3.21, "highest_plasma_frequency_eV": 3.57, "resistivity_times_mean_free_path_along_best_axis_1e-16_ohm_m2": 17.3, "resistivity_times_mean_free_path_along_worst_axis_1e-16_ohm_m2": 18.1}, "structure": {"cell": {"a": 5.157, "c": 3.127}, "sites": [["V", "2c", "1/3", "2/3", 0], ["Al", "1a", 0, 0, 0], ["B", "6k", 0.333, 0, 0.5]], "relaxed_in": "r²SCAN", "starting_structure": "a calculated one from the Alexandria database"}, "ground_state": {"method": "r²SCAN", "program": "dft", "energy_above_hull_meV_per_atom": 27, "magnetic_order": "antiferromagnetic"}, "notes_on_the_results": {"notes": ["The plasma frequency is 3.57 eV in the ab plane and 3.21 along c, with a root mean square of 3.45. On their own k-mesh, these sums have 0.23 states per eV and atom at the Fermi level.", "The resistivity times λ is 17.3 × 10⁻¹⁶ Ω m² in the ab plane and 18.1 along c, with a harmonic mean of 17.5.", "The remaining notes are on the crystal's structure and ground state.", "Only some starts reach its moments, and DFT often gives such a metal moments that the real one lacks, so this one's may not be real."]}, "run_times": {"this_property": ["r²SCAN single point with band energies, 5 runs (18 atoms, 800 k-points, spin-polarised): from 12 s (bands at 126 k-points) to 37 s (bands at 320 k-points) on 16 vCPUs (AMD EPYC), summing to 2.0 min.", "BoltzTraP2, band interpolation and Boltzmann transport, 3 runs (18 atoms, 10 bands): from 5 s (60 irreducible k-points) to 7 s (126 irreducible k-points) on 4 vCPUs (AMD EPYC), summing to 18 s.", "Together these used 33 vCPU-minutes."]}}